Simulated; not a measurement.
{"molecule": "ZnHI", "what": "The cross section and rate for the ionisation of hydridoiodozinc by electrons, with its polarisability, in the gas", "formula": "HIZn", "about": "Each species is calculated as one molecule in vacuum, in its lowest form found. Molecules are chosen to fill series, and some have never been made.", "series": ["The ions of MHI, in the gas", "The ions of ZnIX, in the gas", "The ions of ZnHX, in the gas", "The ions of ZnH₂₋ₙIₙ, in the gas"], "method": {"structure": "The lowest form found of the neutral, a singlet, from starts that the learned potential OrbMol-v2 proposed. It was relaxed in ωB97X-D3(BJ), in PySCF.", "cross_section": "The binary-encounter-Bethe (BEB) model of Kim and Rudd (Phys. Rev. A 50, 3954), a formula with no fitted constant, on the binding and kinetic energies of Hartree–Fock orbitals from PySCF 2.15.1. Those are in def2-TZVP. The level with the largest share (93%) of the orbital that ωB97X-D3(BJ)'s ion lacks is moved to ωB97M-V's vertical ionisation energy, as is any that lies above that, and the others keep Hartree–Fock's energies, which are often too deep. The rates depend strongly on those levels, so they're rougher than the peak. It's the total over all the ions that a collision gives, but leaves out excitation followed by autoionisation. Orbitals of like energies are listed together. Atoms beyond Ne have that basis uncontracted, and SBKJC core potentials, after Huo and Kim (Chem. Phys. Lett. 319, 576). Ionisation from those cores is left out.", "on_G₀W₀'s_levels": "The same sum, on ωB97X-D3(BJ)'s orbitals in that basis, with their binding energies from PySCF's G₀W₀ (density-fitted, by analytic continuation), and with no level moved. Each estimates a band of the photoelectron spectrum, without spin–orbit coupling, though beyond about 20 eV a real band often breaks up into satellites. Levels that DFT puts deeper than 40 eV only keep DFT's energies, and are marked so. A level's make-up is Löwdin's, in the free atoms' orbitals.", "dipole_and_polarisability": "ωB97M-V without its VV10 term, in PySCF, with all electrons in x2c-TZVPPall and diffuse functions. The polarisability is the electronic part alone, from the dipole in small static fields."}, "checks_against_measurements": ["On 13 measured peak cross sections of main-group molecules (etchants, CO2 and halides of Si, Ga, Ge and Sn), BEB on Hartree–Fock's levels is off by a mean of 1.54 Å² (20.6%), and it misses the limits that were set beforehand (20% in values, 50% in their differences, and 85% of those with the right sign). Its mean signed error is -9.8%, and its largest is 3.71 Å². Its differences between related molecules are 38% off, and 10 of the 11 that are clearly not zero have the right sign. On those 13, BEB on G₀W₀'s levels is off by 22.7%, and misses the limits too. On 7 more (alcohols, oxides of nitrogen and C2H2), which are too few to judge, the two are off by 12.5% and 20.6%, or 16.1% and 19.5% with a rough value for SiMe4.", "The rates, and the cross sections away from the peak, aren't checked.", "On 240 measured photoelectron bands up to 20 eV, of 50 small closed-shell molecules with no metal (matched in order), G₀W₀ is off by a mean of 0.24 eV (1.6%) and at most 1.0 eV, which passes the limit of 3% that was set beforehand. On 58 measured first bands of closed shells, many with heavy atoms, G₀W₀ is off by a mean of 0.15 eV (1.3%) and at most 0.5 eV, which passes the limit of 3% that was set beforehand. Radicals' aren't checked.", "On 16 measured polarisabilities (of hydrides, halides, three metallocenes and OsO4), ωB97M-V is off by a mean of 0.31 Å³ (3.6%), which passes the limit of 6% that was set beforehand, as do its trends. It had no case like this one, so this counts as unchecked."], "vertical_ionisation_energy_eV": {"ωB97M-V": 9.65, "PBE0-D3(BJ)": 9.71, "r²SCAN-D4": 9.75, "B2GP-PLYP-D3(BJ)": 9.66, "CCSD(T)": 9.69}, "Hartree–Fock_orbitals_[binding_eV,kinetic_eV,electrons]": [[10.1, 14.1, 4, "moved to the ionisation energy"], [11.2, 15.7, 2], [13.1, 23.1, 2], [22.3, 232.4, 2], [22.8, 302.1, 8], [24.3, 65.3, 2], [107.4, 151.2, 6], [159.6, 79.2, 2]], "BEB_cross_section_Å²": {"10 eV": 0.15, "12 eV": 1.14, "15 eV": 2.87, "20 eV": 5.04, "30 eV": 7.35, "50 eV": 8.66, "70 eV": 8.6, "100 eV": 8.01, "200 eV": 6.17, "500 eV": 3.72, "1000 eV": 2.33}, "its_peak": {"eV": 57, "Å²": 8.71}, "BEB_rate_coefficient_for_Maxwellian_electrons_m³_per_s": {"kT = 2 eV": {"value": 5.2e-16, "with_the_methods'_highest_and_lowest_ionisation_energies": [4.9e-16, 5.2e-16]}, "kT = 3 eV": {"value": 3.6e-15, "with_the_methods'_highest_and_lowest_ionisation_energies": [3.4e-15, 3.6e-15]}, "kT = 5 eV": {"value": 1.9e-14, "with_the_methods'_highest_and_lowest_ionisation_energies": [1.9e-14, 1.9e-14]}, "kT = 10 eV": {"value": 8e-14, "with_the_methods'_highest_and_lowest_ionisation_energies": [7.9e-14, 8e-14]}}, "on_G₀W₀'s_levels": {"G₀W₀_levels_[binding_eV,kinetic_eV,electrons,make-up]": [[9.9, 16.0, 4, "98% I 5p"], [11.0, 16.5, 2, "60% I 5p, 35% H 1s"], [12.8, 35.8, 2, "40% Zn 4s, 29% H 1s"], [18.0, 268.1, 2, "89% Zn 3d"], [18.1, 303.4, 8, "100% Zn 3d"], [20.9, 17.2, 2, "90% I 5s"], [91.6, 150.5, 6, "100% Zn 3p", "DFT's"], [138.8, 78.8, 2, "99% Zn 3s", "DFT's"]], "BEB_cross_section_Å²": {"10 eV": 0.0184, "12 eV": 0.939, "15 eV": 2.57, "20 eV": 4.69, "30 eV": 7.26, "50 eV": 8.82, "70 eV": 8.88, "100 eV": 8.37, "200 eV": 6.58, "500 eV": 4.04, "1000 eV": 2.55}, "its_peak": {"eV": 61, "Å²": 8.93}, "BEB_rate_coefficient_for_Maxwellian_electrons_m³_per_s": {"kT = 2 eV": 4.3e-16, "kT = 3 eV": 3.1e-15, "kT = 5 eV": 1.8e-14, "kT = 10 eV": 7.7e-14}, "agreement": "Its first level, at 9.95 eV, is within 1% of ωB97M-V's vertical ionisation energy without its spin–orbit shift. Its peak is 2% above that on Hartree–Fock's levels, and its rate at kT = 3 eV is 12% below theirs."}, "in_ωB97M-V": {"dipole_moment_D": 1.29, "mean_polarisability_Å³": 9.15}, "atoms_in_ωB97X-D3(BJ)_Å": "Zn 0.000 0.000 0.000; H 1.429 -0.131 0.524; I -2.255 0.205 -0.828", "run_times": ["ωB97X-D3(BJ) relaxations of a neutral species, with its vibrations, and its single points in four functionals and with spin–orbit coupling, and its ions at that structure, its Hartree–Fock orbitals and its dipole in small fields, in PySCF (3 atoms): 147 s on 4 vCPUs (AMD EPYC).", "ωB97X-D3(BJ) single points of a neutral and its cation, with the neutral's Hartree–Fock orbitals and G0W0 levels, in PySCF (3 atoms): 33 s on 4 vCPUs (AMD EPYC)."]}